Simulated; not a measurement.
{"formula": "Zr3Ti2Zn", "space_group": "P4/mmm", "property": "relaxed structure and formation energy", "method": {"name": "r²SCAN", "program": "dft", "known_error": "On alloys and other crystals with few anions or none in our tests, it missed measured formation enthalpies by 0.05 eV per atom and volumes by 1.5% on average. Its competing phases and elements may have used any of our builds. Put on one zero, their energies agreed within 0.13 meV per atom in nine of ten, but about one magnetic run in fifty ended in another state."}, "notes": ["A learned potential took the relaxation's first steps, and DFT finished it. No distortion of lower symmetry was looked for, except any that an order of spins or orbitals brings, so the crystal may be unstable against one.", "The hull is built from a list of measured and predicted phases of these elements, in the same method. Most of those were relaxed by a learned potential and then loosely by DFT, which in a few left the potential's cell as it was.", "In our tests the cohesive energies of 22 transition metals missed by 0.4 eV per atom on average, and a compound carries its elements' errors in proportion.", "The states at the Fermi level are averaged over about 0.1 eV.", "A label such as Zr1 counts that element's sites, in the structure's order.", "The formation energy is relative to ω-Zr (lower in r²SCAN than its usual form), ω-Ti (lower in r²SCAN than its usual form) and hcp Zn.", "Our list of phases has no other structure of this formula, so none was compared.", "r²SCAN can give a metal moments that are too large, or that the real one lacks, and can choose the wrong order."], "caution": "Some of these results are doubtful; see the notes after them.", "structure": {"cell": {"a": 3.418, "c": 10.254}, "sites": [["Zr", "1a", 0, 0, 0], ["Zr", "2g", 0, 0, 0.3407], ["Ti", "2h", 0.5, 0.5, 0.1712], ["Zn", "1d", 0.5, 0.5, 0.5]], "relaxed_in": "r²SCAN", "before_relaxation": {"source": "a calculated one from the Alexandria database", "space_group": "P4/mmm", "cell": {"a": 3.103, "c": 12.394}, "sites": [["Zr", "1a", 0, 0, 0], ["Zr", "2g", 0, 0, 0.3382], ["Ti", "2h", 0.5, 0.5, 0.1702], ["Zn", "1d", 0.5, 0.5, 0.5]]}}, "values": {"formation_energy_eV_per_atom": -0.073, "energy_above_hull_meV_per_atom": 34, "cohesive_energy_eV_per_atom": 4.72, "band_gap_eV": 0.0, "states_at_fermi_level_per_eV_per_atom": 1.15, "unenhanced_sommerfeld_coefficient_mJ_per_K2_per_mol_of_atoms": 2.7, "density_g_per_cm3": 6.03, "volume_Å3_per_atom": 19.96, "magnetic_order": "antiferromagnetic", "kind_of_order_is_decided_in_this_method": true, "net_moment_μB_per_formula_unit": 0.0, "dimensions_of_bonding": 3, "is_polar": false, "nearest_neighbours_Å": {"Zr–Zn": 2.92, "Zr–Ti": 2.98}, "neighbours": {"Zr1": "8 Ti at 2.99 Å and 6 Zr (4 at 3.42 and 2 at 3.49 Å)", "Zr2": "4 Zn at 2.92 Å, 4 Ti at 2.98 Å and 6 Zr (1 at 3.27, 4 at 3.42 and 1 at 3.49 Å)", "Ti": "8 Zr (4 at 2.98 and 4 at 2.99 Å), 1 Zn at 3.37 Å and 5 Ti (4 at 3.42 and 1 at 3.51 Å)", "Zn": "8 Zr at 2.92 Å and 2 Ti at 3.37 Å"}, "shortest_distances_of_other_pairs_Å": {"Zn–Zn": 3.42}, "lowest_mixture_of_other_formulas": [{"formula": "ZrZn", "space_group": "Pm-3m", "share_of_atoms": 0.333, "formation_energy_eV_per_atom": -0.322, "structure_is_from": "the Materials Project"}, {"formula": "Ti", "share_of_atoms": 0.333}, {"formula": "Zr", "share_of_atoms": 0.333}], "energy_above_that_mixture_meV_per_atom": 34}, "notes_on_the_results": {"notes": ["The crystal's relaxation moved far from the starting structure."]}, "run_times": {"relaxation_and_ground_state": ["The learned potential PET-MAD, first guess at the structure, which DFT may not use (6 atoms): 17 s on 4 vCPUs (AMD EPYC).", "r²SCAN single point, 28 runs: from 7 s (6 atoms, 256 k-points, light settings) to 23 s (12 atoms, 128 k-points, spin-polarised, light settings) on 4 vCPUs (AMD EPYC), summing to 6.1 min.", "r²SCAN single point, 2 runs (12 atoms, spin-polarised): 11 s (400 k-points) and 18 s (392 k-points) on 16 vCPUs (AMD EPYC).", "r²SCAN relaxation (6 atoms, 324 k-points, 7 steps): 19 s on 4 vCPUs (AMD EPYC).", "r²SCAN relaxation, 4 runs (spin-polarised): from 12 s (6 atoms, 324 k-points, 5 steps) to 25 s (12 atoms, 144 k-points, 8 steps) on 16 vCPUs (AMD EPYC), summing to 71 s.", "r²SCAN single point with band energies (12 atoms, 392 k-points, bands at 127 k-points, spin-polarised): 32 s on 16 vCPUs (AMD EPYC).", "Together these used 62 vCPU-minutes."]}}